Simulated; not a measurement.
{"material": "AlN with B on 4.17% of the cation sites and Gd on 4.17% of the cation sites, stress-free", "series": ["AlN with 2 B on cation sites and 2 X on cation sites, in a cell of 48 formula units, stress-free: the element X changes", "AlN with 2 X on cation sites and 2 Gd on cation sites, in a cell of 48 formula units, stress-free: the element X changes", "AlN with n B on cation sites and n Gd on cation sites, in a cell of 48 formula units, stress-free: the number n changes"], "method": "Plane-wave PAW DFT in our DFT code, with static nuclei, in a neutral periodic cell of 48 formula units, Al44B2Gd2N48. Structures were searched with the learned potential PET-MAD, which also proposed the steps, and relaxed on r²SCAN+rVV10's forces at the k-point (¼, ¼, ¼). Values in r²SCAN, PBEsol and LDA are each relaxed again in that functional, on its own lattice, and HSE06's are single points on the r²SCAN+rVV10 structures. Energies, gaps and charges are taken on four k-points that include Γ, after a search for lower electronic states, which also tries spin in the main method, and in the others if the gap is narrow. A gap is between the last filled and the first empty level there, a defect's included. The smooth cutoff is centred at 570 eV, or 510 eV in HSE06. The cell's size and c/a are free, and it keeps its hexagonal shape. The cations are in one fixed quasi-random arrangement. The 4f shell of Gd is held in the core. Coordinations are Hoppe's effective ones, with their weighted bond lengths. The dopants' and vacancies' sites aren't searched again in the reversed state, so it can differ in energy. Uniform reversal is a climbing elastic band on which the columns of atoms along c are held in step. The atoms are otherwise free. A barrier is its top over the starting state. That top wasn't tested for a second unstable direction, so a lower way may lie beside it. The polarisation is half the charge that a reversal moves along c, by Berry phases. Those phases, and the images' and the reversed state's energies, are at (¼, ¼, ¼). The steepest slope is the field along c at which the band's own path would run downhill throughout. Nothing is relaxed in a field, so it only estimates the intrinsic coercive field. Real films switch by nuclei and moving walls, at lower fields. The free path holds no atoms, and its barrier depends on the cell's size. It was searched with PET-MAD, on which its way between the saddles rests. The other methods have only the saddle that is highest in the main one.", "known_errors": ["The checks against measurements give mean differences, for r²SCAN+rVV10 unless another method is named. Our marks were set beforehand. A value's is in brackets, and changes between compositions or stresses have to be within 50% of their size, with 80% going the right way.", "The polarisation, against the remanent one of AlScN, AlBN, AlYN, AlGdN, GaScN and ZnMgO films: 7% off on 15 values (mark 10%); the changes are 37% off; 6 of 6 go the right way. This met our marks.", "The steepest slope of a uniform reversal's energy against its polarisation, in stress-free cells, against alloy films' coercive fields: 4.0 times as large on 9 values (mark 50%). This missed our marks. In clamped AlScN it's 6 times. Films switch by nuclei and moving walls.", "That slope's relative changes, against those of coercive fields: the changes are 39% off; 12 of 14 go the right way. This met our marks.", "Barriers have no measured values. Other dopants weren't checked, nor the effects of vacancies.", "VASP's r²SCAN+rVV10 differs by 1% on 6 barriers (of 228 meV per formula unit on average).", "In undoped crystals, on 24 barriers (of 409 meV per formula unit on average), the differences from the RPA are 3% for r²SCAN+rVV10, 4% for r²SCAN, 8% for PBEsol, 4% for LDA and 2% for HSE06.", "The free path is searched twice, the second time harder, and the lower sound one is kept. ", "Our DFT code warns that the Berry phases' mesh is coarse, but 2×2×4 k-points changed 7 polarisations by 0.2% at most.", "Another quasi-random arrangement of the dopants changed 12 uniform barriers by 4% on average, and 19 meV per formula unit at most."], "starting_state": {"r²SCAN+rVV10": {"a_A": 3.112, "c_A": 4.982, "c_over_a": 1.601, "mean_u": 0.3815, "least_and_most_buckling_of_a_column_A": [0.38, 0.77], "volume_per_cation_site_A3": 20.9, "by_element": {"Al": {"coordination": 4.0, "bond_A": 1.892, "bader_charge_e": 2.5}, "B": {"coordination": 3.9, "bond_A": 1.667, "bader_charge_e": 2.18}, "Gd": {"coordination": 4.0, "bond_A": 2.197, "bader_charge_e": 1.86}, "N": {"coordination": 3.8, "bond_A": 1.878, "bader_charge_e": -2.46}}}, "gap_eV": {"r²SCAN+rVV10": 4.52, "HSE06": 5.3}}, "uniform_reversal": {"by the layered hexagonal structure": {"motion": "Each buckled layer flattens, and buckles the other way.", "barrier_meV_per_formula_unit": {"r²SCAN+rVV10": 273.7, "r²SCAN": 281.9, "PBEsol": 236.4, "LDA": 237.3, "HSE06": 271.9}, "polarisation_uC_per_cm2": {"r²SCAN+rVV10": 134.3, "r²SCAN": 134.0, "PBEsol": 133.2, "LDA": 135.3}, "steepest_slope_as_a_field_there_and_back_MV_per_cm": {"r²SCAN+rVV10": [33.3, 35.0], "r²SCAN": [34.2, 35.8], "PBEsol": [29.0, 30.1], "LDA": [29.7, 30.7]}, "reversed_state's_energy_meV_per_formula_unit": {"r²SCAN+rVV10": -7.2, "r²SCAN": -7.9, "PBEsol": -4.5, "LDA": -4.0}, "r²SCAN+rVV10": {"anions'_mean_travel_against_the_cations_A": 1.179, "effective_charge_of_an_anion_over_that_travel_e": -2.97, "images": {"charge_switched_uC_per_cm2": [0.0, 7.8, 18.7, 34.6, 57.9, 90.4, 135.9, 180.0, 212.6, 235.9, 251.5, 261.8, 268.6], "energy_meV_per_formula_unit": [0.0, 17.9, 64.0, 130.0, 202.8, 256.9, 274.0, 257.3, 200.1, 122.5, 53.4, 8.4, -7.2], "largest_force_left_eV_per_A": 0.06}}, "top": {"r²SCAN+rVV10": {"a_A": 3.282, "c_A": 4.266, "c_over_a": 1.3, "mean_u": 0.5013, "least_and_most_buckling_of_a_column_A": [-0.03, 0.0], "volume_per_cation_site_A3": 19.9, "by_element": {"Al": {"coordination": 4.4, "bond_A": 1.937, "bader_charge_e": 2.52}, "B": {"coordination": 3.0, "bond_A": 1.592, "bader_charge_e": 2.21}, "Gd": {"coordination": 4.8, "bond_A": 2.198, "bader_charge_e": 1.84}, "N": {"coordination": 4.0, "bond_A": 1.905, "bader_charge_e": -2.48}}}, "gap_eV": {"r²SCAN+rVV10": 3.27, "HSE06": 3.98}}}}, "lowest_free_path_found": {"search": "PET-MAD relaxed 10 paths, towards 1 reversed state. The one that was kept, by its r²SCAN+rVV10 top, began as the route by the layered hexagonal structure, taken by single columns. It has 23 high summits in PET-MAD, of which r²SCAN+rVV10 refined 2.", "barrier_meV_per_formula_unit": {"r²SCAN+rVV10": 76.0, "r²SCAN": 72.0, "PBEsol": 76.6, "LDA": 80.4, "HSE06": 72.7}, "r²SCAN+rVV10": {"barrier_eV_per_cell": 3.65, "barrier_over_the_lowest_uniform_one": 0.28, "columns_at_the_top": {"under a fifth of the way": 13, "on their way": 1, "over four fifths of the way": 10}}, "top": {"r²SCAN+rVV10": {"a_A": 3.137, "c_A": 5.009, "c_over_a": 1.597, "mean_u": 0.4843, "least_and_most_buckling_of_a_column_A": [-0.83, 0.74], "volume_per_cation_site_A3": 21.34, "by_element": {"Al": {"coordination": 3.9, "bond_A": 1.887, "bader_charge_e": 2.5}, "B": {"coordination": 3.4, "bond_A": 1.592, "bader_charge_e": 2.21}, "Gd": {"coordination": 4.2, "bond_A": 2.241, "bader_charge_e": 1.9}, "N": {"coordination": 3.7, "bond_A": 1.863, "bader_charge_e": -2.46}}}, "gap_eV": {"r²SCAN+rVV10": 4.0, "HSE06": 4.76}}}, "changes": {"from": "AlN, stress-free", "the barrier to uniform reversal by the layered hexagonal structure, in meV per formula unit": {"r²SCAN+rVV10": 47.5, "r²SCAN": 47.1, "PBEsol": 41.9, "LDA": 43.2, "HSE06": 48.3, "methods_agree_on_the_sign": "yes"}, "the barrier on the lowest free path found, in meV per formula unit": {"r²SCAN+rVV10": -19.0, "r²SCAN": -19.4, "PBEsol": -15.9, "LDA": -15.6, "HSE06": -19.3, "methods_agree_on_the_sign": "yes"}, "the polarisation that reverses by the layered hexagonal structure, in μC/cm²": {"r²SCAN+rVV10": -0.7, "r²SCAN": -0.7, "PBEsol": -0.6, "LDA": -0.7, "methods_agree_on_the_sign": "yes"}}, "r²SCAN+rVV10_structure_at_the_top_by_the_layered_hexagonal_structure": {"cell_A": [[9.847, 0.0, 0.0], [0.0, 11.37, 0.0], [0.0, 0.0, 8.532]], "fractional_positions": {"Al": "0.9993 0.9990 0.9682; 0.1661 0.2485 0.9683; 0.0018 0.1652 0.2209; 0.1634 0.4152 0.2127; 0.0065 0.0012 0.4716; 0.1655 0.2393 0.4718; 0.0003 0.1641 0.7189; 0.1666 0.4099 0.7282; 0.9988 0.5009 0.9643; 0.1638 0.7526 0.9660; 0.0055 0.6677 0.2217; 0.1702 0.9202 0.2139; 0.9982 0.4985 0.4756; 0.1694 0.7628 0.4739; 0.0030 0.6673 0.7186; 0.1724 0.9227 0.7258; 0.3319 0.0037 0.9695; 0.5007 0.2505 0.9751; 0.3312 0.1634 0.2121; 0.5059 0.4043 0.2175; 0.5008 0.2372 0.4634; 0.3351 0.1694 0.7278; 0.3406 0.4959 0.9703; 0.4968 0.7564 0.9610; 0.3262 0.6726 0.2137; 0.4915 0.9275 0.2143; 0.4901 0.7675 0.4789; 0.3353 0.6723 0.7271; 0.4950 0.9266 0.7267; 0.6683 0.0005 0.9675; 0.8346 0.2478 0.9672; 0.6693 0.1640 0.2205; 0.8388 0.4108 0.2188; 0.6617 0.0022 0.4728; 0.8348 0.2487 0.4727; 0.6656 0.1720 0.7191; 0.8306 0.4120 0.7212; 0.6625 0.4906 0.9646; 0.8366 0.7516 0.9586; 0.8374 0.9203 0.2246; 0.6668 0.4885 0.4751; 0.8371 0.7507 0.4815; 0.6586 0.6639 0.7196; 0.8325 0.9190 0.7158", "B": "0.3326 0.0044 0.4711; 0.5021 0.4090 0.7195", "Gd": "0.3386 0.4981 0.4720; 0.6639 0.6669 0.2216", "N": "0.0029 0.0008 0.2246; 0.1678 0.2488 0.2204; 0.9982 0.1641 0.4710; 0.1487 0.4016 0.4740; 0.0017 0.9986 0.7165; 0.1664 0.2455 0.7205; 0.0005 0.1646 0.9700; 0.1647 0.4153 0.9661; 0.9991 0.5005 0.2195; 0.1649 0.7547 0.2214; 0.0052 0.6680 0.4745; 0.1920 0.9346 0.4719; 0.0006 0.5003 0.7219; 0.1661 0.7551 0.7201; 0.0010 0.6665 0.9669; 0.1628 0.9168 0.9691; 0.3287 0.0042 0.1974; 0.4989 0.2361 0.2205; 0.3332 0.1427 0.4740; 0.5183 0.3959 0.4491; 0.3334 0.0061 0.7443; 0.4994 0.2701 0.7198; 0.3340 0.1731 0.9671; 0.5021 0.4108 0.9953; 0.3299 0.5038 0.2046; 0.4760 0.7671 0.2213; 0.3315 0.6877 0.4794; 0.4742 0.9381 0.4727; 0.3604 0.4834 0.7404; 0.4984 0.7601 0.7199; 0.3317 0.6684 0.9609; 0.5037 0.9205 0.9693; 0.6672 0.9978 0.2250; 0.8364 0.2466 0.2198; 0.6699 0.1652 0.4730; 0.8351 0.4152 0.4796; 0.6644 0.0034 0.7165; 0.8352 0.2469 0.7211; 0.6671 0.1663 0.9678; 0.8342 0.4148 0.9618; 0.6737 0.4785 0.2203; 0.8542 0.7604 0.2216; 0.6617 0.6646 0.4913; 0.8332 0.9175 0.4752; 0.6403 0.4806 0.7211; 0.8338 0.7495 0.7195; 0.6645 0.6632 0.9496; 0.8330 0.9182 0.9662"}}, "run_times": ["one route's r²SCAN+rVV10 relaxations and elastic bands in our DFT code, with starts and steps from PET-MAD (96 atoms): 714 s on 8 vCPUs (AMD EPYC 9755).", "a search for paths with PET-MAD, and its r²SCAN+rVV10 saddles in our DFT code, 2 runs (96 atoms): 2,595 to 6,340 s each on 16 vCPUs (AMD EPYC 9755, Intel Xeon 6975P-C).", "r²SCAN+rVV10 single points in our DFT code, with a search for lower electronic states and Bader charges (96 atoms): 650 s on 8 vCPUs (AMD EPYC 9755).", "the phases, bands and saddle relaxed again in r²SCAN, in our DFT code, with steps from PET-MAD (96 atoms): 420 s on 8 vCPUs (AMD EPYC 9755).", "r²SCAN single points in our DFT code, with a search for lower electronic states (96 atoms): 248 s on 8 vCPUs (AMD EPYC 9755).", "the phases, bands and saddle relaxed again in PBEsol, in our DFT code, with steps from PET-MAD (96 atoms): 316 s on 8 vCPUs (AMD EPYC 9755).", "PBEsol single points in our DFT code, with a search for lower electronic states (96 atoms): 154 s on 8 vCPUs (AMD EPYC 9755).", "the phases, bands and saddle relaxed again in LDA, in our DFT code, with steps from PET-MAD (96 atoms): 378 s on 8 vCPUs (AMD EPYC 9755).", "LDA single points in our DFT code, with a search for lower electronic states (96 atoms): 197 s on 8 vCPUs (AMD EPYC 9755).", "HSE06 single points in our DFT code, with a search for lower electronic states (96 atoms): 32 s on one H100.", "r²SCAN+rVV10 single points in our DFT code, with a search for lower electronic states and Berry phases (96 atoms): 329 s on 8 vCPUs (AMD EPYC 9755).", "r²SCAN single points in our DFT code, with a search for lower electronic states and Berry phases (96 atoms): 380 s on 8 vCPUs (AMD EPYC 9755).", "PBEsol single points in our DFT code, with a search for lower electronic states and Berry phases (96 atoms): 219 s on 8 vCPUs (AMD EPYC 9755).", "LDA single points in our DFT code, with a search for lower electronic states and Berry phases (96 atoms): 208 s on 8 vCPUs (AMD EPYC 9755)."]}